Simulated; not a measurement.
{"reaction": "Zn(NiPr2)2 → ZnH(NiPr2) + iPrN=CMe2", "what": "β-Hydride elimination from NiPr2 in bis(diisopropylamido)zinc, in the gas", "ligands": {"NiPr2": "diisopropylamido"}, "about": "Each species is calculated as one uncharged molecule in vacuum, in its lowest form found, whatever its form in a real solid, liquid or vapour. Molecules are chosen to fill series, and some have never been made.", "series": ["β-Hydride elimination from NiPr2 in M(NiPr2)2, in the gas", "β-Hydride elimination from X in ZnX2, in the gas", "β-Hydride elimination from NiPr2 in Zn(NiPr2)Z, in the gas"], "method": {"program": "The DFT code, in Gaussian basis sets, with all electrons and scalar relativity (X2C).", "structures": "Shapes, conformers and spins were searched with the learned potential OrbMol-v2. The lowest few of each spin were then relaxed in PBE0-D3(BJ), which also gave the harmonic vibrations. That used x2c-TZVPPall on C and H, and the energies' basis on other atoms.", "energies": "Single points on those structures, each with a search for lower electronic states, in x2c-TZVPPall (quadruple zeta from K on) with added diffuse functions, and with no counterpoise correction. Open shells are unrestricted, and so is a singlet where that lowers it. Each species has the spin that is lowest in ωB97M-V, which is the main method. ωB97M(2) is a double hybrid.", "CCSD(T)": "On restricted Hartree–Fock orbitals, in x2c-TZVPPall, plus MP2's change on going to x2c-QZVPPall with added diffuse functions. Hf to Hg instead have cc-pwCVTZ-PP and cc-pwCVQZ-PP, with core potentials. The valence is correlated, with any shells just under it, and the rest is frozen. It isn't extrapolated to a complete basis.", "thermal_terms": "An ideal gas at 1 bar, of rigid rotors with PBE0-D3(BJ)'s unscaled harmonic vibrations. The entropy of modes under about 100 cm⁻¹ is damped by Grimme's formula. Only one conformer counts, so entropies and free energies of floppy molecules are rough. All the methods share these terms, and the spin–orbit shift.", "charges_and_bond_orders": "Intrinsic charges and spin populations come from the DFT code's own form of intrinsic atomic orbitals, and bond orders are Wiberg–Mayer indices in similar orbitals.", "spin_orbit_coupling": "Only degenerate radicals' first-order lowering is counted, from their PBE0 orbitals, or for a free atom from the DFT code's built-in PBE atom."}, "check_against_measurements": "This kind of step is unchecked, as the check had no such case. On 16 measured enthalpies of reductive elimination (of H2, CH4, SiH4 or a halogen, mostly from groups 13 and 14), ωB97M-V is off by a mean of 11 kJ/mol (3.7%), and passes the marks that were set beforehand.", "check_of_the_search": "Of 139 random reactions that were searched again, with 2.5 times the effort and other random starts, 0 of 263 species and 2 of 32 saddles came out over 4 kJ/mol lower. The largest fall in a barrier was 41 kJ/mol (13%). The reaction enthalpies moved by a mean of 0.1 kJ/mol (0.04%). That leaves out 1 whose repeat hadn't ended.", "products_less_reactants": {"enthalpy_at_298_K_kJ_per_mol": {"ωB97M-V": 86.8, "PBE0-D3(BJ)": 93.3, "r²SCAN-D4": 87.3, "ωB97M(2)": 92.4, "CCSD(T)": 99.9}, "agreement": "The 5 values agree on its sign. They span 13 kJ/mol, or 15% of ωB97M-V's.", "its_parts_kJ_per_mol": {"ωB97M-V electronic energy": 103.3, "spin–orbit shift": 0.0, "PBE0-D3(BJ) zero-point energy": -17.1, "heating to 298 K": 0.6}, "PBE0-D3(BJ)_entropy_at_298_K_J_per_mol_K": 202, "ωB97M-V_Gibbs_energy_at_1_bar_kJ_per_mol": {"298 K": 27, "500 K": -17, "700 K": -61}, "D3(BJ)_dispersion's_part_of_PBE0's_value_kJ_per_mol": 21.9}, "barrier": {"path": "One step, in the reactant's spin, in which a hydrogen moves from the ligand's β carbon to the centre, through a four-membered ring. No other mechanism was searched, and one may be faster.", "search": "It's the lowest found in 48 tries with the learned potential OrbMol-v2, refined in PBE0-D3(BJ). Only the potential's own saddle, which lies close by, was followed downhill to both sides.", "check_against_measurements": "This reaction counts as unchecked, as the check had too few cases like it. A check on 9 measured activation energies (of β-hydride elimination from alkyls of B, Al and Ga, and of the decay of SiH4, Si2H6 and GeH4) missed its marks, as only 5 gave a saddle in PBE0. With ωB97M-V added for such saddles, 9 of the same cases give one, and ωB97M-V is off by a mean of 10 kJ/mol (6.3%), and most on Si2H6, whose saddle lies under its products. Its changes between like molecules are 83% off, and too few are clear for a verdict.", "from_the_separate_reactants_to_the_saddle_without_tunnelling": {"enthalpy_at_298_K_kJ_per_mol": {"ωB97M-V": 168.2, "PBE0-D3(BJ)": 166.2, "r²SCAN-D4": 156.8, "ωB97M(2)": 171.4, "CCSD(T)": 166.9}, "agreement": "The 5 values agree on its sign. They span 15 kJ/mol, or 9% of ωB97M-V's.", "its_parts_kJ_per_mol": {"ωB97M-V electronic energy": 184.3, "spin–orbit shift": 0.0, "PBE0-D3(BJ) zero-point energy": -14.6, "heating to 298 K": -1.5}, "PBE0-D3(BJ)_entropy_at_298_K_J_per_mol_K": -8, "ωB97M-V_Gibbs_energy_at_1_bar_kJ_per_mol": {"298 K": 170, "500 K": 170, "700 K": 170}, "D3(BJ)_dispersion's_part_of_PBE0's_value_kJ_per_mol": -4.8}, "saddle_in_PBE0-D3(BJ)": {"imaginary_wavenumber_cm⁻¹": 695, "breaking": [{"bond": "C–H", "length_Å": 1.618, "order": 0.41}, {"bond": "Zn–N", "length_Å": 2.03, "order": 0.2}], "forming": [{"bond": "Zn–H", "length_Å": 1.696, "order": 0.17}], "moving_hydrogen's_intrinsic_charge_e": -0.37, "centre's_intrinsic_charge_e": 1.41, "atoms_Å": "Zn 0.000 0.000 0.000; C 3.026 1.424 1.594; C 2.796 0.565 0.352; C 2.588 1.443 -0.869; N 1.701 -0.366 0.528; C 2.055 -1.595 1.212; C 0.894 -2.139 2.025; C 2.579 -2.654 0.245; H 3.150 0.800 2.481; H 3.917 2.051 1.494; H 2.162 2.074 1.758; H 3.712 -0.019 0.176; H 2.484 0.834 -1.770; H 3.424 2.131 -1.008; H 1.680 2.045 -0.758; H 2.865 -1.367 1.922; H 0.581 -1.415 2.781; H 0.032 -2.348 1.383; H 1.165 -3.069 2.528; H 2.953 -3.536 0.772; H 1.779 -2.972 -0.429; H 3.392 -2.254 -0.366; C -2.958 0.929 -1.522; C -2.163 0.354 -0.378; C -2.576 0.904 0.968; N -1.767 -0.939 -0.345; C -1.786 -1.715 -1.582; C -1.756 -3.187 -1.212; C -0.634 -1.385 -2.529; H -3.064 2.006 -1.409; H -3.955 0.478 -1.493; H -2.517 0.717 -2.493; H -0.887 1.330 -0.567; H -2.542 1.993 0.988; H -1.950 0.503 1.767; H -3.600 0.569 1.160; H -2.727 -1.523 -2.113; H -1.812 -3.816 -2.103; H -2.589 -3.432 -0.554; H -0.830 -3.425 -0.684; H 0.325 -1.650 -2.071; H -0.600 -0.324 -2.791; H -0.719 -1.950 -3.459"}}, "rates": {"method": "Transition-state theory for this one path, with no tunnelling or recrossing. It's capped where the step or its reverse would outrun the collisions of hard spheres 5 Å across. It's the forward rate alone, in the high-pressure limit, so a small molecule at a reactor's pressure can be far slower, and a surface far faster. The rates aren't checked against measurements, and an error of 10 kJ/mol changes one 8-fold at 300 °C. The methods share their entropies, whose error can be tenfold too, and isn't in the spread.", "200 °C": {"log10_of_the_rate_per_s": {"ωB97M-V": -5.8, "PBE0-D3(BJ)": -5.6, "r²SCAN-D4": -4.6, "ωB97M(2)": -6.2, "CCSD(T)": -5.7}, "spread_across_methods_in_powers_of_ten": 1.6, "in_ωB97M-V": {"set_by": "the saddle", "ΔH_kJ_per_mol": 168, "log10_of_the_prefactor_of_exp(−ΔH/RT)_per_s": 12.7}}, "300 °C": {"log10_of_the_rate_per_s": {"ωB97M-V": -2.4, "PBE0-D3(BJ)": -2.3, "r²SCAN-D4": -1.4, "ωB97M(2)": -2.7, "CCSD(T)": -2.3}, "spread_across_methods_in_powers_of_ten": 1.3, "in_ωB97M-V": {"set_by": "the saddle", "ΔH_kJ_per_mol": 168, "log10_of_the_prefactor_of_exp(−ΔH/RT)_per_s": 12.9}}, "400 °C": {"log10_of_the_rate_per_s": {"ωB97M-V": 0.0, "PBE0-D3(BJ)": 0.1, "r²SCAN-D4": 0.8, "ωB97M(2)": -0.3, "CCSD(T)": 0.1}, "spread_across_methods_in_powers_of_ten": 1.1, "in_ωB97M-V": {"set_by": "the saddle", "ΔH_kJ_per_mol": 168, "log10_of_the_prefactor_of_exp(−ΔH/RT)_per_s": 13.0}}}, "species": [{"species": "Zn(NiPr2)2", "name": "bis(diisopropylamido)zinc", "formula": "C12H28N2Zn", "spin": "singlet", "starts_relaxed": {"by the learned potential": 48, "by DFT, until clearly higher": 2}, "in_PBE0-D3(BJ)": {"bonds_to_the_centre": [{"ligand": "NiPr2", "count": 2, "distances_Å": {"Zn–N": 1.804}, "bond_order": 0.53, "relaxed_force_constant_N_per_m": 340, "ligand's_intrinsic_charge_e": -0.66}], "angles_degrees": {"N–Zn–N": [180]}, "centre's_charge_e": {"intrinsic": 1.33, "Bader": 1.06}, "dipole_moment_D": 0.0, "highest_filled_level_eV": -5.57, "orbital_gap_eV": 5.34, "zero_point_energy_kJ_per_mol": 1017.9, "entropy_at_298_K_J_per_mol_K": 616, "strongest_harmonic_infrared_bands_[cm⁻¹,km/mol]": [[1220, 176], [1246, 126], [3017, 119], [3109, 167], [3124, 270]], "atoms_Å": "Zn 0.000 0.000 0.000; C 2.849 1.762 1.703; C 2.691 0.620 0.702; C 2.657 1.166 -0.714; N 1.513 -0.180 0.965; C 1.624 -1.131 2.049; C 0.248 -1.511 2.566; C 2.398 -2.383 1.644; H 2.840 1.393 2.730; H 3.788 2.300 1.550; H 2.023 2.469 1.593; H 3.583 -0.020 0.781; H 2.611 0.356 -1.445; H 3.537 1.775 -0.927; H 1.779 1.809 -0.857; H 2.165 -0.660 2.884; H -0.293 -0.631 2.923; H -0.345 -1.980 1.771; H 0.314 -2.231 3.383; H 2.554 -3.050 2.495; H 1.845 -2.927 0.874; H 3.377 -2.129 1.236; C -3.723 0.498 0.090; C -2.535 1.144 -0.620; C -1.952 2.252 0.238; N -1.513 0.180 -0.966; C -1.778 -0.633 -2.133; C -0.955 -1.907 -2.093; C -1.518 0.122 -3.435; H -4.526 1.219 0.263; H -3.404 0.096 1.055; H -4.134 -0.326 -0.496; H -2.912 1.612 -1.542; H -2.712 2.985 0.512; H -1.145 2.769 -0.286; H -1.550 1.842 1.173; H -2.838 -0.932 -2.127; H -1.140 -2.530 -2.970; H -1.182 -2.492 -1.199; H 0.117 -1.672 -2.087; H -0.454 0.360 -3.519; H -2.074 1.060 -3.467; H -1.811 -0.470 -4.306"}}, {"species": "ZnH(NiPr2)", "name": "(diisopropylamido)hydridozinc", "formula": "C6H15NZn", "spin": "singlet", "starts_relaxed": {"by the learned potential": 40, "by DFT, until clearly higher": 3}, "in_PBE0-D3(BJ)": {"bonds_to_the_centre": [{"ligand": "H", "count": 1, "distances_Å": {"Zn–H": 1.506}, "bond_order": 0.63, "relaxed_force_constant_N_per_m": 235, "ligand's_intrinsic_charge_e": -0.47}, {"ligand": "NiPr2", "count": 1, "distances_Å": {"Zn–N": 1.816}, "bond_order": 0.45, "relaxed_force_constant_N_per_m": 330, "ligand's_intrinsic_charge_e": -0.7}], "angles_degrees": {"H–Zn–N": [180]}, "centre's_charge_e": {"intrinsic": 1.17, "Bader": 0.87}, "dipole_moment_D": 0.88, "highest_filled_level_eV": -5.72, "orbital_gap_eV": 5.52, "zero_point_energy_kJ_per_mol": 526.2, "entropy_at_298_K_J_per_mol_K": 431, "strongest_harmonic_infrared_bands_[cm⁻¹,km/mol]": [[1222, 102], [2005, 138], [2970, 65], [3112, 59], [3126, 128]], "atoms_Å": "Zn 0.000 0.000 0.000; H -0.836 -1.098 -0.604; C 0.613 2.563 -1.320; C 1.115 2.627 0.111; C 0.359 3.708 0.881; N 1.008 1.323 0.729; C 1.746 1.127 1.957; C 3.253 1.028 1.730; C 1.246 -0.119 2.665; H -0.445 2.271 -1.342; H 0.683 3.534 -1.813; H 1.187 1.840 -1.906; H 2.173 2.929 0.069; H 0.510 4.692 0.429; H 0.689 3.767 1.919; H -0.711 3.486 0.880; H 1.568 1.977 2.634; H 3.482 0.148 1.123; H 3.790 0.945 2.678; H 3.639 1.905 1.208; H 1.405 -1.006 2.038; H 1.785 -0.292 3.598; H 0.181 -0.040 2.895"}}, {"species": "iPrN=CMe2", "name": "N-isopropyl-2-propanimine", "formula": "C6H13N", "smiles": "CC(C)=NC(C)C", "spin": "singlet"}], "run_times": ["search over shapes, conformers and spins, with the learned potential OrbMol-v2, 3 runs (20 to 43 atoms): 51 to 587 s each on 4 vCPUs (AMD EPYC).", "PBE0-D3(BJ) relaxations and vibrations, in the DFT code (43 atoms): 1,058 s on 16 vCPUs (AMD EPYC).", "single points in four functionals, with PBE0's charges and bond orders, in the DFT code, 2 runs (43 atoms): 369 to 397 s each on 16 vCPUs (AMD EPYC).", "PBE0-D3(BJ) relaxations and vibrations, in the DFT code, 2 runs (20 to 23 atoms): 37 to 365 s each on 8 vCPUs (AMD EPYC).", "single points in four functionals, with PBE0's charges and bond orders, in the DFT code, 2 runs (20 to 23 atoms): 65 to 203 s each on 8 vCPUs (AMD EPYC).", "CCSD(T) in a triple-zeta basis, and MP2 in a quadruple-zeta one, in the DFT code, 2 runs (43 atoms): 188 to 194 s each on one H200.", "CCSD(T) in a triple-zeta basis, and MP2 in a quadruple-zeta one, in the DFT code (23 atoms): 591 s on 32 vCPUs (AMD EPYC).", "CCSD(T) in a triple-zeta basis, and MP2 in a quadruple-zeta one, in the DFT code (20 atoms): 142 s on 16 vCPUs (AMD EPYC).", "search for the saddle point, with the learned potential OrbMol-v2 (43 atoms): 2,120 s on 4 vCPUs (AMD EPYC).", "PBE0-D3(BJ) saddle search and vibrations, in the DFT code (43 atoms): 457 s on 16 vCPUs (AMD EPYC)."]}